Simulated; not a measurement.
{"formula": "K3ZrSe3", "space_group": "C2/m", "property": "electric field gradients and quadrupole couplings", "method": {"name": "r²SCAN+rVV10", "program": "dft", "known_error": "In our tests on 74 crystals, 83 quadrupole couplings of various elements lay typically 10% from the measured ones, and within 25% four times in five, though small ones can be far off."}, "notes": ["The gradients are for atoms at rest. Vzz is the tensor's principal value of largest size. A coupling is the size of eQVzz/h, for the isotope's tabulated quadrupole moment Q (Stone, IAEA, INDC(NDS)-0833, 2021). A site's number counts its element's sites in the structure's order."], "caution": "Some of these results are doubtful; see the notes after them.", "structure": {"cell": {"a": 8.866, "b": 13.456, "c": 8.078, "beta": 103.05}, "sites": [["K", "4g", 0, 0.1699, 0], ["K", "4h", 0, 0.2684, 0.5], ["K", "4i", 0.3939, 0, 0.1337], ["Zr", "4i", 0.1607, 0, 0.6387], ["Se", "4i", 0.1178, 0, 0.3061], ["Se", "8j", 0.2023, 0.3449, 0.2215]], "relaxed_in": "r²SCAN+rVV10", "starting_structure": "a guess, made by putting other elements into a known structure and scaling its cell"}, "values": {"sites": {"K1": {"Vzz_1e21_V_per_m2": 0.34, "asymmetry": 0.39, "Vzz_axis": "along a", "isotope": "39K", "quadrupole_coupling_size_MHz": 0.5, "highest_NQR_line_MHz": 0.256}, "K2": {"Vzz_1e21_V_per_m2": 1.55, "asymmetry": 0.78, "Vzz_axis": "along b", "isotope": "39K", "quadrupole_coupling_size_MHz": 2.26, "highest_NQR_line_MHz": 1.24}, "K3": {"Vzz_1e21_V_per_m2": -1.39, "asymmetry": 0.48, "Vzz_axis": "at 42° to its shortest bond (to Se)", "isotope": "39K", "quadrupole_coupling_size_MHz": 2.03, "highest_NQR_line_MHz": 1.05}, "Zr": {"Vzz_1e21_V_per_m2": -9.06, "asymmetry": 0.67, "isotope": "91Zr", "quadrupole_coupling_size_MHz": 38.6, "highest_NQR_line_MHz": 10.8}, "Se1": {"Vzz_1e21_V_per_m2": -4.73, "asymmetry": 0.98}, "Se2": {"Vzz_1e21_V_per_m2": -4.61, "asymmetry": 0.42}}}, "ground_state": {"method": "r²SCAN+rVV10", "program": "dft", "energy_above_hull_meV_per_atom": 48, "magnetic_order": "none"}, "notes_on_the_results": {"notes": ["Where the asymmetry is near 1, Vzz's sign and axis say little.", "The remaining notes are on the crystal's structure and ground state.", "At its size, the gap in r²SCAN+rVV10 is typically 20 to 40% too narrow, by our tests, and can be under half the real one."]}, "run_times": {"this_property": ["r²SCAN+rVV10 single point with electric field gradients (14 atoms, 84 k-points): 12 s on 16 vCPUs (Intel Xeon)."]}}